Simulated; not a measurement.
{"material": "amorphous SiO₂/largely crystalline HfO₂ with an oxide layer of 50% La and 50% Sc", "family": "dipole layers between amorphous silica and largely crystalline hafnia", "design": {"dopant": "La", "codopant": "Sc", "share": 50}, "added_cations_1e14_per_cm2": {"La": 3.63, "Sc": 3.63}, "method": "Learned potentials made this structure. NEP89 quenched the two films, and PET-MAD relaxed them, and then, with every mass set to 25 u, melted the middle of the stack at 5000 K, held it at 3200 K for 4.5 ps, cooled it to 1400 K in 9 ps and then to 100 K, and relaxed it. r²SCAN at 500 eV (PAW, Γ point, dipole correction) then relaxed it for up to 12 steps, towards 0.12 eV/Å. Atoms tagged 0 stayed where the potentials put them, and those tagged 2 moved as one body. The undoped stacks' and crystalline oxides' values were calculated beforehand in the DFT code, with the same PAW files. A threshold shift is the vacuum step of a blank, which is the same stack with a layer of HfO₂, less this stack's.", "check_against_measurements": "This method missed its check: for six elements, differences between mean shifts were 0.32 V off, where 0.25 was allowed and predicting no change gives 0.44. That supports a large change's direction, and not its size. The other quantities are unchecked. Measured with Sc alone, in other stacks: −0.05 V for a whole film of its oxide, with fixed charge taken out (Adachi et al., ECS Transactions 11(4), 157, 2007).", "limits": "There is no silicon channel, gate metal or fixed charge, and the layer was put at the interface by hand. The potentials have no explicit long-range electrostatics. PET-MAD's energies favour large dipoles more than r²SCAN's do, so it probably exaggerates differences between layers. The slab's free faces can set its gap. The melt's height is fixed by an assumed volume for each oxide, which the added thickness mostly repeats.", "note": "This is one small glass. Its step scatters from glass to glass by 0.6 to 1.2 V, depending on the layer, so only the mean of many is a prediction. A state's shares are as the DFT code divides it among the atoms, and another division would give other shares.", "zero_of_the_shifts": "The blank only adds HfO₂ to HfO₂, which should shift nothing, yet its vacuum step lies 0.26 ± 0.05 V from that of the stack with no layer, for an unknown cause. So the zero of these shifts is unsure by about that much, and those from the blank were mostly more negative than the measured ones.", "threshold_shift_of_all_cells_V": {"mean": -0.437, "standard_error": 0.065, "cells": 128, "mean_from_the_stack_with_no_layer": -0.172}, "r2SCAN": {"vacuum_step_hafnia_less_silica_eV": -1.521, "slab_gap_eV": 4.204, "highest_filled_state_shares": {"Si": 0.03, "O": 0.93, "Hf": 0.0, "La": 0.03, "Sc": 0.0}, "lowest_empty_state_shares": {"Si": 0.01, "O": 0.31, "Hf": 0.11, "La": 0.29, "Sc": 0.28}, "threshold_shift_V": -0.105, "largest_force_left_eV_per_angstrom": 0.118, "dopants": {"La": {"effective_coordination_number": 4.94, "oxygen_bond_angstrom": 2.4, "share_of_its_oxygens_on_Si": 0.7, "share_of_its_oxygens_on_Hf": 0.35}, "Sc": {"effective_coordination_number": 4.92, "oxygen_bond_angstrom": 2.069, "share_of_its_oxygens_on_Si": 0.62, "share_of_its_oxygens_on_Hf": 0.62}}, "Si_O_Si_bridges": 38, "oxygens_on_one_Si": 20, "O_O_bonds": 0}, "structure_from_the_learned_potentials": {"cell_angstrom": [10.5, 10.5, 29.0], "elements": "Si Si O O Si O O Si O Si Si Si O O O O Si Si O O O O Si O O O O O Si O Si O O O O O Si O Si O Si O O O O O O O O O Si O Si Si Si Si O Si O O O O O Si Si O O O O O O Si O O O O O O Hf O O O O O Hf O O Hf O Hf O O Hf O O O Hf Hf O Hf Hf O O Hf O O O O Hf Hf O Hf Hf Hf O O O O Hf O O O O O O O Hf O Hf Hf O O Hf O O O O Hf Hf Hf O Hf O O O La O Sc O La O O O Sc O O O La O Sc Sc O O La", "tags": "10011110111001011101001010100101101010011100011111101000111000010011101011221221211222222111112112122221121222212121111222111111212221212121112211111111111111111111", "positions_angstrom": [[9.806, 9.834, 16.209], [10.06, 7.42, 6.302], [2.42, 7.739, 7.44], [3.868, 8.082, 9.775], [9.645, 2.168, 13.204], [0.697, 3.398, 9.516], [8.278, 2.169, 9.418], [6.4, 3.985, 6.848], [4.841, 3.572, 12.383], [3.546, 3.347, 13.367], [10.425, 4.11, 10.735], [7.18, 6.887, 5.996], [9.618, 8.591, 7.354], [4.196, 6.556, 15.817], [2.889, 2.609, 8.365], [0.552, 9.406, 9.765], [4.43, 7.611, 11.234], [7.853, 3.747, 9.52], [6.654, 5.325, 5.906], [5.038, 6.088, 11.279], [2.307, 5.9, 5.645], [6.117, 7.909, 5.265], [5.195, 4.509, 11.074], [0.992, 3.598, 6.839], [4.09, 4.121, 10.005], [8.722, 7.001, 5.436], [0.566, 7.972, 12.591], [6.251, 1.048, 8.412], [8.091, 9.01, 7.719], [6.181, 7.057, 14.095], [3.432, 8.661, 8.291], [2.092, 0.792, 10.591], [2.552, 2.096, 12.876], [0.709, 1.144, 8.286], [9.053, 4.662, 10.05], [4.889, 4.062, 7.418], [6.764, 8.175, 13.043], [2.571, 5.163, 8.119], [4.986, 8.916, 5.89], [2.027, 7.658, 14.6], [1.492, 0.052, 9.225], [10.094, 0.649, 12.946], [0.806, 8.001, 5.398], [0.138, 6.085, 7.063], [6.625, 2.439, 6.267], [1.536, 4.85, 16.039], [7.273, 0.594, 11.153], [6.136, 8.193, 16.498], [0.75, 5.197, 11.536], [6.632, 3.956, 10.596], [2.904, 0.714, 11.954], [2.778, 10.134, 8.283], [2.009, 8.376, 13.144], [1.266, 2.675, 8.174], [3.678, 4.028, 8.485], [6.469, 0.862, 6.788], [5.66, 8.466, 11.853], [5.758, 6.832, 15.642], [5.773, 0.844, 15.758], [7.447, 4.266, 8.048], [7.717, 10.283, 6.732], [4.834, 8.659, 7.496], [3.55, 8.438, 5.204], [7.401, 0.779, 9.569], [1.484, 5.181, 6.893], [7.299, 7.582, 7.482], [3.194, 7.731, 12.255], [8.044, 9.759, 9.184], [9.877, 3.073, 11.905], [5.354, 0.035, 5.863], [6.907, 9.576, 13.92], [2.321, 7.546, 5.826], [2.268, 10.068, 13.043], [10.441, 6.352, 17.686], [3.621, 4.519, 23.745], [6.066, 8.014, 23.793], [7.799, 9.655, 18.031], [6.386, 6.262, 21.981], [7.503, 1.014, 22.261], [4.85, 3.719, 17.192], [3.665, 6.258, 21.785], [7.6, 4.352, 20.063], [2.815, 7.949, 20.076], [8.92, 9.761, 21.784], [7.503, 4.513, 22.267], [8.874, 8.014, 23.742], [3.62, 1.014, 23.736], [2.254, 8.011, 22.263], [6.061, 1.009, 23.786], [3.715, 6.098, 19.705], [4.205, 2.921, 14.785], [0.139, 2.595, 14.483], [9.138, 9.913, 19.58], [10.297, 8.208, 19.732], [8.867, 1.016, 23.737], [7.844, 1.083, 20.132], [3.562, 9.82, 19.668], [10.168, 6.261, 23.37], [10.39, 10.003, 17.724], [2.254, 4.513, 22.267], [4.919, 9.76, 23.364], [6.385, 2.764, 21.979], [1.14, 9.762, 21.983], [8.884, 2.779, 19.574], [4.535, 1.278, 18.615], [6.065, 4.509, 23.796], [2.443, 1.252, 16.145], [8.913, 2.767, 21.785], [4.916, 6.26, 23.372], [2.251, 1.014, 22.265], [3.664, 2.77, 21.786], [9.404, 6.483, 19.695], [7.506, 8.011, 22.266], [3.717, 2.814, 19.693], [1.135, 6.261, 21.976], [2.398, 2.886, 18.151], [4.998, 4.324, 19.758], [8.211, 2.454, 13.951], [1.105, 4.551, 18.024], [8.872, 4.519, 23.742], [3.667, 9.759, 21.78], [1.134, 2.762, 21.975], [5.352, 6.486, 18.618], [7.816, 8.025, 20.192], [2.42, 4.502, 20.139], [6.703, 5.653, 16.259], [1.306, 1.083, 18.169], [10.19, 4.498, 19.528], [10.166, 9.761, 23.372], [6.43, 4.688, 18.294], [0.816, 8.009, 23.792], [0.81, 1.014, 23.794], [4.916, 2.762, 23.371], [7.927, 6.334, 18.295], [0.814, 4.51, 23.793], [10.319, 1.176, 19.576], [3.623, 8.012, 23.735], [6.614, 8.101, 18.58], [10.165, 2.762, 23.369], [4.336, 1.824, 16.66], [2.438, 1.058, 20.109], [9.042, 2.902, 15.96], [6.39, 9.76, 21.973], [8.913, 6.264, 21.784], [9.283, 4.811, 15.44], [9.531, 9.322, 11.467], [9.021, 8.423, 15.941], [1.362, 0.931, 14.484], [7.865, 3.22, 17.679], [1.806, 7.863, 16.896], [8.826, 0.613, 15.896], [10.476, 2.681, 17.383], [5.331, 9.212, 19.418], [7.099, 9.916, 15.972], [0.656, 9.83, 15.349], [8.159, 7.75, 12.421], [2.471, 9.851, 18.01], [0.641, 5.628, 13.71], [2.645, 5.944, 18.031], [8.755, 6.422, 16.448], [3.466, 4.755, 15.822], [4.461, 0.605, 11.906], [2.815, 4.714, 13.703], [6.242, 1.227, 13.112]]}, "structure_after_r2SCAN": {"cell_angstrom": [10.5, 10.5, 29.0], "elements": "Si Si O O Si O O Si O Si Si Si O O O O Si Si O O O O Si O O O O O Si O Si O O O O O Si O Si O Si O O O O O O O O O Si O Si Si Si Si O Si O O O O O Si Si O O O O O O Si O O O O O O Hf O O O O O Hf O O Hf O Hf O O Hf O O O Hf Hf O Hf Hf O O Hf O O O O Hf Hf O Hf Hf Hf O O O O Hf O O O O O O O Hf O Hf Hf O O Hf O O O O Hf Hf Hf O Hf O O O La O Sc O La O O O Sc O O O La O Sc Sc O O La", "tags": "10011110111001011101001010100101101010011100011111101000111000010011101011221221211222222111112112122221121222212121111222111111212221212121112211111111111111111111", "positions_angstrom": [[9.765, 10.038, 16.099], [10.06, 7.42, 6.302], [2.42, 7.739, 7.44], [3.838, 8.092, 9.773], [9.629, 2.28, 13.136], [0.718, 3.422, 9.503], [8.306, 2.184, 9.375], [6.4, 3.985, 6.848], [4.851, 3.682, 12.363], [3.523, 3.486, 13.301], [10.428, 4.171, 10.681], [7.18, 6.887, 5.996], [9.618, 8.591, 7.354], [4.175, 6.714, 15.664], [2.889, 2.609, 8.365], [0.566, 9.383, 9.713], [4.469, 7.666, 11.209], [7.876, 3.758, 9.505], [6.654, 5.325, 5.906], [5.093, 6.149, 11.227], [2.307, 5.9, 5.645], [6.117, 7.909, 5.265], [5.238, 4.57, 11.036], [0.992, 3.598, 6.839], [4.124, 4.151, 9.989], [8.722, 7.001, 5.436], [0.652, 8.089, 12.494], [6.251, 1.048, 8.412], [8.091, 9.01, 7.719], [6.186, 7.186, 13.962], [3.432, 8.661, 8.291], [2.039, 0.813, 10.578], [2.578, 2.2, 12.804], [0.709, 1.144, 8.286], [9.07, 4.718, 9.969], [4.889, 4.062, 7.418], [6.792, 8.308, 12.935], [2.571, 5.163, 8.119], [4.986, 8.916, 5.89], [1.986, 7.818, 14.581], [1.49, 0.05, 9.207], [10.124, 0.768, 12.932], [0.806, 8.001, 5.398], [0.138, 6.085, 7.063], [6.625, 2.439, 6.267], [1.45, 5.005, 15.924], [7.316, 0.651, 11.134], [6.144, 8.338, 16.34], [0.722, 5.264, 11.495], [6.67, 3.965, 10.602], [2.92, 0.801, 11.896], [2.778, 10.134, 8.283], [2.07, 8.487, 13.108], [1.266, 2.675, 8.174], [3.678, 4.028, 8.485], [6.469, 0.862, 6.788], [5.72, 8.558, 11.713], [5.73, 6.979, 15.497], [5.712, 0.987, 15.631], [7.447, 4.266, 8.048], [7.717, 10.283, 6.732], [4.834, 8.659, 7.496], [3.55, 8.438, 5.204], [7.42, 0.802, 9.547], [1.484, 5.181, 6.893], [7.299, 7.582, 7.482], [3.298, 7.81, 12.306], [8.049, 9.773, 9.177], [9.837, 3.118, 11.798], [5.354, 0.035, 5.863], [6.891, 9.712, 13.804], [2.321, 7.546, 5.826], [2.332, 10.174, 13.026], [10.355, 6.56, 17.558], [3.535, 4.766, 23.6], [5.98, 8.26, 23.648], [7.722, 9.873, 17.888], [6.3, 6.508, 21.836], [7.417, 1.26, 22.115], [4.774, 3.893, 17.113], [3.579, 6.505, 21.639], [7.525, 4.593, 19.926], [2.74, 8.19, 19.91], [8.834, 10.008, 21.639], [7.417, 4.759, 22.122], [8.788, 8.26, 23.596], [3.534, 1.261, 23.591], [2.168, 8.257, 22.117], [5.975, 1.256, 23.64], [3.637, 6.342, 19.555], [4.171, 3.084, 14.725], [0.112, 2.775, 14.392], [9.045, 10.145, 19.44], [10.207, 8.429, 19.602], [8.782, 1.262, 23.592], [7.754, 1.322, 19.985], [3.504, 10.078, 19.533], [10.082, 6.508, 23.224], [10.311, 10.223, 17.626], [2.168, 4.759, 22.122], [4.833, 10.006, 23.219], [6.299, 3.01, 21.833], [1.054, 10.009, 21.837], [8.811, 3.008, 19.422], [4.446, 1.485, 18.523], [5.979, 4.755, 23.651], [2.396, 1.468, 16.056], [8.827, 3.013, 21.639], [4.831, 6.506, 23.227], [2.165, 1.26, 22.12], [3.578, 3.016, 21.641], [9.311, 6.706, 19.559], [7.42, 8.258, 22.121], [3.641, 3.064, 19.552], [1.049, 6.507, 21.83], [2.3, 3.116, 18.038], [4.916, 4.574, 19.646], [8.183, 2.597, 13.844], [1.016, 4.766, 17.899], [8.786, 4.766, 23.597], [3.581, 10.006, 21.635], [1.048, 3.008, 21.83], [5.276, 6.71, 18.47], [7.725, 8.256, 20.052], [2.341, 4.748, 20.004], [6.647, 5.791, 16.138], [1.231, 1.319, 18.062], [10.103, 4.728, 19.41], [10.081, 10.007, 23.226], [6.348, 4.906, 18.17], [0.73, 8.256, 23.647], [0.724, 1.26, 23.649], [4.83, 3.008, 23.226], [7.85, 6.558, 18.156], [0.729, 4.756, 23.647], [10.228, 1.402, 19.461], [3.538, 8.259, 23.59], [6.542, 8.313, 18.432], [10.079, 3.009, 23.224], [4.297, 1.99, 16.543], [2.348, 1.306, 19.978], [8.968, 3.105, 15.842], [6.304, 10.007, 21.828], [8.828, 6.51, 21.639], [9.217, 5.005, 15.312], [9.569, 9.417, 11.419], [8.989, 8.625, 15.828], [1.342, 1.094, 14.386], [7.782, 3.431, 17.546], [1.684, 8.104, 16.856], [8.794, 0.81, 15.767], [10.373, 2.906, 17.293], [5.25, 9.426, 19.245], [7.072, 10.086, 15.836], [0.647, 10.009, 15.293], [8.207, 7.861, 12.375], [2.396, 10.095, 17.893], [0.593, 5.77, 13.651], [2.587, 6.133, 17.875], [8.677, 6.622, 16.313], [3.396, 4.943, 15.747], [4.47, 0.711, 11.77], [2.774, 4.843, 13.621], [6.218, 1.37, 13.016]]}, "run_times": ["melt and quench of 2 cells with the learned potential PET-MAD, 64 runs (164 atoms): 2,180 to 5,998 s each on 4 vCPUs (AMD EPYC, Intel Xeon).", "r²SCAN relaxation, 128 runs (164 atoms): 141 to 934 s each on 16 vCPUs (AMD EPYC, Intel Xeon).", "HSE06 single point, 4 runs (164 atoms): 595 to 769 s each on 16 vCPUs (AMD EPYC, Intel Xeon)."]}